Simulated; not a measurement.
{"film": "amorphous Ga–Zn oxide (Ga:Zn = 5:1)", "defect": "an oxygen vacancy", "method": "Plane-wave PAW DFT in VASP 6.6.1, with the potentials In_d, Ga_d_GW, Zn, O and H, at 450 eV, in a periodic amorphous cell of about 72 metal atoms, made self-consistent at the one k-point (¼, ¼, ¼). Each run begins with a rough one in PBEsol, which in a charged cell gives a BRMIX warning, as it starts from neutral atoms. Every run is a single point at a structure that r²SCAN relaxed in our DFT code, in a cell that a learned potential had quenched. A defect's structure is a minimum from a search about one site. It needn't be the lowest there, nor its charge the stable one. The cell has one defect for about 100 O, and a uniform background cancels any charge. Its O are matched to the perfect film's by the least movement, which also names any vacant site, and a distance from the defect is from the nearest of that site and its H. r²SCAN and LAK are meta-GGAs, and HSE06 is a screened hybrid. A quadrupole coupling, as NMR sees it, is C_Q = eQV_zz/h, where V_zz is the largest principal value in size of the electric field gradient at the nucleus, with the atoms at rest and no spin. η is that tensor's asymmetry, from 0 to 1, and near 1 the sign of C_Q means little. Q is 2.85783 for ²H, −25.58 for ¹⁷O, 772 for ¹¹⁵In, 107 for ⁷¹Ga and 122 for ⁶⁷Zn, in mb (Pyykkö, Mol. Phys. 116, 1328, 2018), the last good to 8%. The cores are frozen, so their polarisation is left out. The atoms described are any H, any hydroxyl's O, the nearest metal to any H on metal and, where electrons are trapped, the nearby metal or pair of metals whose spheres gain most s electrons in r²SCAN. Beside an H, those must also match the metals that hold the electrons in our DFT code. If that leaves no O or no metal, the most changed one is added, which is that within 4 Å whose 1s level the defect moves most, up or down. In, Ga and Zn count as bonded to O within 2.65, 2.35 and 2.5 Å, and to H within 2.45, 2.2 and 2.25, and H to O within 1.3.", "film's_making": "The film is modelled by 8 cubic, periodic and stoichiometric cells of 174 atoms, with no surface and no hydrogen of their own. A learned potential cooled each from a melt, at 10 K/ps from 1,900 to 700 K, at no pressure. r²SCAN relaxed the cells to zero pressure, though a cube keeps a shear stress of about 1 GPa, and aged them: it put a vacancy (neutral, and +2) or a proton at each O, or a hydride beside each metal atom, relaxed, undid that and relaxed again, and kept any form that was over 0.04 eV lower with no O–O or metal–metal bond. A wider search can still find lower ones. A sputtered or ALD film isn't made so, and its structure may differ.", "known_errors": "Against PySCF's r²SCAN with all electrons in 11 small molecules, the gradients at In, Ga and Zn were on average 10 to 12% too small with the usual potentials, and 2 to 4% with semicore ones, which free the next s and p shells. With either they were about 4% too small at O, and 3% too large at H. In four cells of amorphous InGaZnO₄, semicore potentials raised In's by 10%, Ga's by 9% and Zn's by 4%. No value here is corrected for that. In five defects' cells with the usual potentials, a cutoff of 600 eV or four k-points moved an element's in r²SCAN by under 1% on average. No larger cell was tried, and no second code has repeated a film.", "lab_check": "Against seven measured couplings of Zn, Ga and O in crystalline oxides and hydroxides, r²SCAN's median miss was 20%, which misses our bar of 15%, LAK's 20% and HSE06's 18%. r²SCAN's were 20 to 26% too small at three Ga, 43% at the one Zn, and up to 17% too large at three O. With semicore potentials, which we tried afterwards, its median miss was 18%. We found none at In or H, or in a film.", "series": "Quadrupole couplings: oxygen vacancies in amorphous Ga–Zn oxide (Ga:Zn = 5:1)", "cell": {"name": "cell 1, site 154", "atoms_with_no_defect": "Ga60 Zn12 O102", "side_Å": 12.77, "film's_density_g/cm³": 5.2}, "charge": "0", "metals_about_the_vacant_site_in_the_perfect_film": "Ga3", "atoms_within_4_Å_of_the_defect_or_described_below,_by_their_numbers_in_this_cell,_xyz_in_Å": "the vacant site: 0.00 0.00 0.00; Ga 53: 0.54 -1.17 -0.75; Ga 50: -0.18 -0.52 1.60; O 105: -1.21 -1.22 -1.76; O 137: -2.70 0.29 0.18; O 130: 2.10 -0.85 -1.73; O 74: 0.28 0.97 2.70; Ga 31: -2.52 -1.42 -0.51; Ga 19: -2.22 1.92 -0.55; O 125: -1.80 -2.35 0.90; O 117: -1.33 2.68 0.84; O 169: 0.59 -3.08 -0.23; O 123: 0.58 -2.03 2.46; O 72: -1.88 -0.52 2.75; Zn 70: 0.19 2.83 1.99; O 96: -1.53 2.12 -2.33; O 75: 2.78 0.22 2.51; O 163: 3.09 -2.15 0.60; Ga 1: 1.73 -3.10 1.47; O 109: 1.16 1.95 -3.12; O 152: 2.97 2.46 0.00", "about_this_form": ["The perfect film here is a lower form of the cell, to which the search for this defect led."], "nuclei": [{"nucleus": "¹⁷O of atom 123", "is": "the most changed O within 4 Å", "neighbours_(and_how_many_O_each_metal_has)": "Ga at 1.85 Å (5 O), Ga at 1.90 Å (3 O), Zn at 1.97 Å (5 O)", "from_the_defect_Å": 3.24, "in_the_perfect_film": "Ga at 1.85 Å (4 O), Ga at 1.86 Å (5 O), Zn at 2.01 Å (5 O)", "moved_from_there_Å": 0.1, "in_the_perfect_film_in_r²SCAN": {"C_Q_MHz": 6.33, "η": 0.51}, "C_Q_MHz": {"r²SCAN": 5.78, "LAK": 5.5, "HSE06": 5.91}, "η": {"r²SCAN": 0.37, "LAK": 0.39, "HSE06": 0.39}}, {"nucleus": "⁷¹Ga of atom 53", "is": "a metal with a share of the trapped electrons", "neighbours": "O at 1.87, 1.98 and 2.02 Å; nearest metal Ga at 2.55 Å", "from_the_defect_Å": 1.49, "in_the_perfect_film": "O at 1.85, 1.91, 1.93, 1.94 and 2.16 Å; nearest metal Ga at 3.00 Å", "moved_from_there_Å": 0.53, "s_electrons_gained_in_r²SCAN": 0.12, "in_the_perfect_film_in_r²SCAN": {"C_Q_MHz": -17.7, "η": 0.91}, "C_Q_MHz": {"r²SCAN": -24.2, "LAK": -25.2, "HSE06": -25.4}, "η": {"r²SCAN": 0.67, "LAK": 0.65, "HSE06": 0.64}}, {"nucleus": "⁷¹Ga of atom 50", "is": "a metal with a share of the trapped electrons", "neighbours": "O at 1.90, 1.90 and 2.05 Å; nearest metal Ga at 2.55 Å", "from_the_defect_Å": 1.69, "in_the_perfect_film": "O at 1.85, 1.85, 1.87 and 1.93 Å; nearest metal Ga at 2.97 Å", "moved_from_there_Å": 0.23, "s_electrons_gained_in_r²SCAN": 0.1, "in_the_perfect_film_in_r²SCAN": {"C_Q_MHz": 17.0, "η": 0.11}, "C_Q_MHz": {"r²SCAN": 25.5, "LAK": 26.4, "HSE06": 26.4}, "η": {"r²SCAN": 0.84, "LAK": 0.88, "HSE06": 0.86}}], "other_atoms_within_4_Å": {"columns": "the atom (and its neighbours), its distance from the defect in Å, C_Q in MHz in the perfect film in r²SCAN, the same here in r²SCAN, LAK and HSE06, and η here in r²SCAN", "rows": ["O 105 (Ga3) 2.46 5.47 5.80 5.41 6.01 0.35", "O 137 (Ga3) 2.72 6.41 6.32 5.98 6.48 0.41", "O 130 (Ga3) 2.85 4.46 5.01 4.75 5.11 0.87", "O 74 (Ga2Zn) 2.88 5.65 5.12 4.89 5.24 0.17", "Ga 31 (4 O) 2.93 -7.8 8.9 9.0 9.3 0.57", "Ga 19 (4 O) 2.99 17.2 15.5 15.5 16.1 0.96", "O 125 (Ga3) 3.09 4.63 4.85 4.67 4.99 0.49", "O 117 (GaZn2) 3.11 5.31 -5.43 -5.09 -5.63 0.94", "O 169 (Ga4) 3.14 3.17 2.40 2.32 2.44 0.52", "O 72 (Ga3) 3.37 -3.20 -3.28 -3.15 -3.39 0.51", "Zn 70 (4 O, was 5 O) 3.46 32.4 39.8 40.8 40.1 0.45", "O 96 (Ga3) 3.50 6.76 6.68 6.30 6.88 0.54", "O 75 (Ga3) 3.75 6.27 6.32 5.94 6.49 0.32", "O 163 (Ga3) 3.81 5.37 5.23 4.92 5.40 0.32", "Ga 1 (5 O) 3.85 12.0 12.6 13.0 13.1 0.80", "O 109 (Ga3) 3.86 5.43 5.40 5.13 5.51 0.84", "O 152 (Ga3) 3.86 4.77 4.70 4.33 4.90 0.74"]}, "run_times": ["r²SCAN ground state, with core levels and field gradients, in VASP, 2 runs (173 to 174 atoms): 597 to 660 s each on 16 vCPUs (AMD EPYC).", "LAK ground state, with core levels and field gradients, in VASP (173 atoms): 648 s on 16 vCPUs (Intel Xeon).", "HSE06 ground state, with core levels and field gradients, in VASP (173 atoms): 3,092 s on 16 vCPUs (Intel Xeon)."]}